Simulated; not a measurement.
{"material": "amorphous As₃₀Ge₂₀Te₃₉S₁₁", "family": "selector and phase-change alloys", "design": {"base": "Te", "second": "S", "second_percent": 11, "third": "As", "third_percent": 30, "fourth": "Ge", "fourth_percent": 20}, "nominal_atomic_percent": {"As": 30.0, "Ge": 20.0, "S": 11.0, "Te": 39.0}, "method": "One cell of this glass, which learned potentials quenched from the melt and DFT then relaxed. One cell's values scatter about the glass's. The melts were cooled under a load, which was chosen to bring six trial glasses near their measured densities. So fast a quench leaves more disorder than a real glass has, and the composition may really crystallise or unmix. VASP then calculated the cells in r²SCAN+rVV10 at one k-point, without spin. A cell counts as relaxed if no force is over 0.15 eV/Å. A learned potential proposes how the ions follow a strain or a field, and directions in which it slides are pinned. That can leave one cell's modulus a fifth too high. The moduli are Voigt's averages, an upper bound. Neighbours are counted within 0.4 Å of the sum of their covalent radii but not across four-membered rings, and their means are over the atoms. The mean bond length averages each kind of bond's median. The formation energy is from the elements' crystals and molecules, whose runs had their own cutoff and k-meshes, with no correction. The electrons' responses are plain r²SCAN's. The spectrum is of independent electrons on a finer mesh, with the empty bands raised by HSE06's shift. Tauc's line is fitted where α is 100,000 to 400,000 per cm. The index is at 1550 nm, from that spectrum alone. The index leaves out the defects' absorption, below the Tauc gap or under 0.25 eV in r²SCAN. A nearly gapless cell's index can be a fifth from the others'.", "check_against_measurements": {"summary": "Against measurements on chalcogenide films and glasses, this method's mean error, and its root-mean-square error in a change, were: density 3% low and 4% (32 cases, and 1 with no value); Young's modulus 14% low and 20% (32 cases); index 7% high and 11% (18 cases); dielectric constant κ 4% high and 24% (8 cases, and 2 with no value); Tauc gap 22% low and 29% (27 cases). Over amorphous materials of all sorts, they were 1% high and 2% for 50 bond lengths, and 1% high and 13% for 53 coordination numbers. Between like materials the Tauc gap did no better than predicting no change. There were too few cases to judge dielectric constant κ. No formation energy or thermal conductivity was compared.", "properties": {"density": {"bar": "met", "least_change_taken_as_resolved": "10%"}, "Young's modulus": {"bar": "missed, with an error in a change of 20%, against a bar of 13% and 44% for predicting no change", "least_change_taken_as_resolved": "22%"}, "refractive index": {"bar": "missed, with an error in a change of 11%, against a bar of 3.5% and 22% for predicting no change", "least_change_taken_as_resolved": "13%"}, "mean bond length": {"bar": "missed, with an error in a change of 2.7% among films, against a bar of 2% and 22% for predicting no change", "least_change_taken_as_resolved": "4%"}, "mean coordination number": {"bar": "missed, with an error in a change of 13% (15% among films), against a bar of 10% and 69% for predicting no change", "least_change_taken_as_resolved": "17%"}}, "failed": {"Tauc gap, between like materials": "an error in a change of 29%, against a bar of 9% and 24% for predicting no change"}}, "atoms_in_the_cell": {"As": 30, "Ge": 20, "S": 11, "Te": 39}, "density_g_per_cm3": 4.719, "youngs_modulus_gpa": 17.853, "mean_coordination": 2.68, "mean_bond_length_angstrom": 2.535, "formation_energy_ev_per_atom": 0.032, "refractive_index": 3.742, "tauc_gap_ev": 0.765, "bulk_modulus_gpa": 14.262, "shear_modulus_gpa": 6.912, "hse06_gap_between_levels_at_gamma_ev": 0.291, "failures": ["It gave no response to a field. Its gap in r²SCAN is under 0.25 eV, which is too narrow for a finite field."], "structure_from_the_learned_potential": {"cubic_cell_side_angstrom": 14.613, "positions_angstrom": {"As": [[11.361, 9.242, 2.252], [5.708, 9.228, 10.582], [11.239, 12.424, 9.561], [13.227, 6.01, 0.901], [9.672, 6.288, 1.676], [7.872, 4.948, 4.706], [12.051, 0.863, 13.877], [6.012, 12.358, 12.984], [8.522, 7.111, 3.698], [13.828, 14.062, 12.895], [0.073, 1.468, 11.69], [2.761, 5.778, 8.789], [11.853, 6.848, 2.779], [14.558, 4.744, 10.373], [12.827, 9.674, 7.453], [9.724, 10.977, 6.649], [0.149, 4.847, 2.463], [10.665, 1.439, 9.905], [11.953, 11.97, 7.216], [11.203, 6.828, 9.162], [1.059, 5.711, 12.349], [11.077, 9.034, 5.847], [6.875, 0.963, 13.632], [13.384, 2.902, 13.216], [10.087, 3.864, 4.701], [10.063, 7.034, 6.921], [9.114, 10.239, 8.917], [12.355, 4.044, 11.301], [9.727, 13.712, 1.722], [6.053, 7.356, 3.389]], "Ge": [[5.761, 5.701, 1.61], [14.508, 14.055, 5.11], [3.301, 11.826, 8.336], [4.452, 2.379, 10.865], [14.527, 8.039, 0.385], [3.168, 6.394, 11.201], [4.76, 10.848, 3.543], [11.873, 0.843, 4.125], [2.179, 6.241, 2.29], [1.188, 7.323, 5.928], [10.235, 0.951, 12.276], [8.242, 2.123, 7.856], [0.124, 1.447, 2.066], [6.551, 12.555, 4.039], [11.318, 9.228, 9.291], [2.039, 10.589, 4.785], [13.924, 6.899, 9.116], [7.392, 14.19, 0.983], [5.464, 3.48, 8.087], [3.175, 14.08, 11.672]], "S": [[3.534, 2.598, 8.732], [6.506, 2.322, 6.446], [1.995, 8.171, 1.178], [0.515, 8.953, 4.514], [5.124, 0.176, 10.855], [4.055, 9.902, 5.488], [3.668, 5.056, 1.114], [6.604, 12.134, 0.563], [12.661, 2.196, 2.51], [1.025, 3.269, 1.121], [2.726, 11.652, 2.948]], "Te": [[3.296, 8.964, 11.666], [0.58, 14.005, 0.552], [4.335, 13.858, 6.939], [6.745, 12.609, 6.601], [3.089, 6.032, 4.697], [8.964, 14.365, 8.651], [8.952, 11.796, 3.352], [5.094, 5.992, 7.625], [6.645, 6.664, 13.954], [2.441, 1.764, 12.832], [5.916, 0.225, 3.047], [13.488, 10.28, 1.17], [12.399, 10.642, 11.162], [6.908, 3.601, 2.554], [1.751, 0.834, 3.972], [5.041, 2.245, 0.26], [12.793, 14.526, 9.865], [8.847, 2.708, 13.623], [9.265, 6.48, 10.918], [2.088, 8.272, 8.231], [9.345, 1.369, 4.176], [11.25, 5.948, 12.764], [0.047, 8.141, 12.393], [5.581, 11.713, 9.826], [1.614, 13.453, 9.742], [10.38, 3.531, 7.282], [3.391, 12.09, 13.323], [9.115, 13.187, 12.236], [13.021, 1.153, 6.418], [13.755, 5.864, 6.602], [12.642, 13.048, 3.554], [0.838, 12.111, 6.551], [5.611, 9.237, 1.689], [7.238, 3.249, 9.985], [7.907, 8.112, 7.982], [7.09, 9.955, 12.673], [5.133, 4.98, 12.247], [10.595, 12.182, 14.321], [9.733, 8.537, 0.297]]}}, "structure_relaxed_by_dft": {"cubic_cell_side_angstrom": 14.701, "positions_angstrom": {"As": [[11.346, 9.325, 2.204], [5.555, 9.212, 10.488], [11.432, 12.528, 9.495], [13.203, 6.047, 1.005], [9.681, 6.354, 1.706], [7.962, 5.048, 4.712], [12.284, 0.938, 13.882], [6.258, 12.239, 13.007], [8.495, 7.26, 3.706], [14.026, 14.188, 12.911], [0.182, 1.512, 11.658], [2.806, 5.807, 8.876], [11.844, 6.967, 2.875], [0.026, 4.833, 10.352], [12.777, 9.734, 7.263], [9.602, 11.061, 6.688], [0.02, 4.819, 2.533], [10.898, 1.49, 9.894], [11.903, 12.044, 7.073], [11.202, 6.917, 9.142], [0.977, 5.752, 12.441], [10.888, 9.106, 5.813], [7.053, 0.838, 13.597], [13.543, 3.004, 13.118], [10.178, 3.929, 4.626], [9.902, 7.114, 6.997], [9.149, 10.389, 9.003], [12.499, 3.998, 11.115], [9.787, 13.898, 1.723], [5.99, 7.371, 3.536]], "Ge": [[5.672, 5.673, 1.771], [14.506, 14.099, 5.147], [3.249, 12.072, 8.365], [4.689, 2.305, 11.028], [14.605, 8.013, 0.505], [3.107, 6.465, 11.329], [4.759, 10.953, 3.75], [11.839, 0.818, 4.101], [2.115, 6.121, 2.404], [1.119, 7.404, 6.029], [10.467, 0.952, 12.278], [8.422, 2.186, 7.856], [0.041, 1.442, 2.051], [6.494, 12.743, 4.094], [11.386, 9.333, 9.226], [1.999, 10.652, 4.937], [13.974, 7.017, 9.235], [7.453, 14.104, 0.883], [5.599, 3.544, 8.227], [3.33, 14.083, 11.888]], "S": [[3.638, 2.77, 8.964], [6.592, 2.387, 6.542], [2.047, 7.986, 1.175], [0.497, 9.012, 4.565], [5.188, 0.017, 10.852], [4.006, 9.942, 5.665], [3.645, 4.743, 1.495], [7.094, 11.916, 0.366], [12.654, 2.184, 2.498], [0.858, 3.288, 1.082], [2.703, 11.745, 3.131]], "Te": [[3.201, 9.056, 11.733], [0.624, 14.113, 0.528], [4.183, 14.11, 6.928], [6.666, 13.007, 6.69], [3.006, 6.065, 4.835], [9.214, 14.512, 8.649], [8.973, 12.1, 3.513], [5.167, 6.055, 7.744], [6.375, 6.841, 14.227], [2.574, 1.741, 12.871], [5.631, 0.059, 2.655], [13.598, 10.268, 1.317], [12.622, 10.725, 11.033], [7.199, 3.715, 2.5], [1.65, 0.833, 4.001], [5.26, 2.189, 0.176], [13.025, 14.602, 9.815], [9.009, 2.584, 13.742], [9.3, 6.576, 10.913], [1.999, 8.304, 8.356], [9.3, 1.451, 4.195], [11.331, 5.82, 12.658], [0.03, 8.22, 12.593], [5.58, 11.703, 9.725], [1.606, 13.07, 10.237], [10.604, 3.57, 7.198], [3.733, 12.372, 13.794], [9.39, 13.262, 12.299], [12.978, 1.14, 6.415], [13.734, 6.01, 6.702], [12.646, 13.114, 3.529], [0.748, 12.186, 6.695], [5.584, 9.318, 1.87], [7.42, 3.173, 10.069], [7.858, 8.268, 8.164], [7.213, 9.813, 12.426], [5.232, 5.19, 12.304], [10.848, 12.401, 14.459], [9.895, 8.484, 0.149]]}}, "run_times": ["melt and quench on a learned NEP in LAMMPS, and an anneal on PET-MAD-S 1.6, 6 runs (100 atoms): 1,171 to 1,204 s each on 4 vCPUs (AMD EPYC).", "r²SCAN+rVV10 relaxation in VASP, 6 runs (100 atoms): 620 to 1,590 s each on 16 vCPUs (AMD EPYC, Intel Xeon).", "r²SCAN response to a field in VASP, with no result, 3 runs: 122 to 8,203 s each on 16 vCPUs (AMD EPYC, Intel Xeon).", "r²SCAN+rVV10 elastic constants in VASP, 6 runs (100 atoms): 888 to 1,666 s each on 16 vCPUs (AMD EPYC, Intel Xeon).", "HSE06 levels in VASP, 4 runs (100 atoms): 193 to 360 s each on 16 vCPUs (AMD EPYC, Intel Xeon).", "r²SCAN optical spectrum in VASP, 4 runs (100 atoms): 545 to 1,055 s each on 16 vCPUs (AMD EPYC, Intel Xeon).", "r²SCAN response to a field in VASP (100 atoms): 1,540 s on 16 vCPUs (Intel Xeon).", "r²SCAN+rVV10 force constants in VASP (100 atoms): 642 s on 16 vCPUs (Intel Xeon)."]}